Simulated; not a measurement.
{"formula": "Pb3O4", "space_group": "P4_2/mbc", "property": "band gap under pressure", "method": {"name": "r²SCAN, from cells of slightly less and more volume with the shape and atoms relaxed, at 0 K", "program": "dft", "known_error": "In our tests of r²SCAN on nine mostly stiff crystals without moments, the gap's dE/d ln V was on average 1.0 eV from the measured one and its dE/dP 7 meV per GPa, though a soft crystal's error per GPa can be many times that."}, "notes": ["The slopes leave out spin–orbit coupling, which can change them.", "The remaining notes are on the crystal's structure and ground state.", "The gap in r²SCAN is typically 20 to 30% too narrow, by our tests."], "caution": "Some of these results are doubtful; see the notes after them.", "structure": {"cell": {"a": 8.903, "c": 6.629}, "sites": [["Pb", "4d", 0, 0.5, 0.25], ["Pb", "8h", 0.1453, 0.1641, 0], ["O", "8g", 0.329, 0.829, 0.25], ["O", "8h", 0.0946, 0.6341, 0]], "relaxed_in": "r²SCAN", "starting_structure": "a measured one from the Crystallography Open Database"}, "values": {"gap_slope_with_pressure_meV_per_GPa": 11.5, "gap_slope_with_log_volume_eV": -0.53, "least_direct_gap_slope_with_log_volume_eV": -0.81, "hydrostatic_bulk_modulus_GPa": 46.2}, "ground_state": {"method": "r²SCAN", "program": "dft", "energy_above_hull_meV_per_atom": 0, "band_gap_eV": 1.53, "band_gap_with_spin_orbit_eV": 1.48, "magnetic_order": "none"}, "notes_on_the_results": {"notes": ["With 2% less and more volume (steps of 0.02 in ln V), and the shape and atoms relaxed, the pressure changes by +0.97 and −0.88 GPa, which is a bulk modulus of 46.2 GPa. Each 1% of volume changes a by 0.41%, as a mean over directions in its plane, and c by 0.18%.", "The r²SCAN gap changes by +9 meV when squeezed and by −13 meV when stretched, so dE/d ln V is −0.53 eV and dE/dP is 11.5 meV per GPa.", "The least direct gap changes by +14 meV when squeezed and by −18 meV when stretched, so its dE/d ln V is −0.81 eV and its dE/dP is 17.6 meV per GPa.", "Its elastic constants didn't settle whether the structure is mechanically stable, and these results are for it with its symmetry kept.", "A slope of under 1 eV in the volume is within the method's error, so even its sign is unsure.", "The remaining notes are on the crystal's structure and ground state.", "The crystal's relaxation began in space group Pbam with 28 atoms in the primitive cell, and ended within 0.03 Å of the higher symmetry of space group P4_2/mbc."]}, "run_times": {"this_property": ["r²SCAN relaxation in a fixed cell, 8 runs (28 atoms, 72 k-points): from 15 s (1 step) to 2.5 min (5 steps) on 16 vCPUs, summing to 8.4 min.", "r²SCAN single point with band energies, 3 runs (28 atoms, 16 k-points, bands at 47 k-points): 32 to 36 s each on 16 vCPUs, summing to 1.7 min.", "Together these used 2.7 vCPU-hours."]}}